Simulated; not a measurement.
{"material": "amorphous Ta₆₇Hf₂₃Zr₁₀ oxide", "family": "optical oxide films and glasses", "design": {"base": "Ta", "second": "Zr", "second_percent": 10, "third": "Hf", "third_percent": 23, "fourth": null, "fourth_percent": 0}, "nominal_atomic_percent": {"Hf": 6.9, "O": 70.01, "Ta": 20.09, "Zr": 3.0}, "method": "One cell of this glass, which learned potentials quenched from the melt and DFT then relaxed. One cell's values scatter about the glass's. Springs kept the hot anions from pairing. So fast a quench leaves more disorder than a real glass has, and the composition may really crystallise or unmix. VASP then calculated the cells in r²SCAN+rVV10 at one k-point, without spin. A cell counts as relaxed if no force is over 0.15 eV/Å. A learned potential proposes how the ions follow a strain or a field, and directions in which it slides are pinned. That can leave one cell's modulus a fifth too high. The moduli are Voigt's averages, an upper bound. Neighbours are counted within 1.32 times the cation's usual distance to its three nearest anions, and their means are over the cations. The mean bond length averages each kind of bond's median. The formation energy is from the elements' crystals and molecules, whose runs had their own cutoff and k-meshes, with no correction. The electrons' responses are plain r²SCAN's. The spectrum is of independent electrons on a finer mesh, with the empty bands raised by HSE06's shift. Tauc's line is fitted where α is 30,000 to 200,000 per cm, and no gap is given where it ends well below the cells' lowest transitions. The index is at 633 nm, from ε∞ in a finite field, with that spectrum's dispersion.", "check_against_measurements": {"summary": "Against measurements on dense films and bulk glasses of oxides and oxynitrides, this method's mean error, and its root-mean-square error in a change, were: density 1% low and 5% (45 cases); Young's modulus 18% low and 21% (29 cases); index 1% high and 3% (34 cases); dielectric constant κ 3% low and 37% (76 cases); Tauc gap 13% low and 23% (31 cases, and 1 with no value). Over amorphous materials of all sorts, they were 1% high and 2% for 50 bond lengths, and 1% high and 13% for 53 coordination numbers. No formation energy or thermal conductivity was compared.", "properties": {"density": {"bar": "met", "least_change_taken_as_resolved": "12%"}, "Young's modulus": {"bar": "missed, with an error in a change of 21% (23% among films), against a bar of 11% and 64% for predicting no change", "least_change_taken_as_resolved": "26%"}, "refractive index": {"bar": "missed, with an error in a change of 4.1% among films, against a bar of 3.5% and 19% for predicting no change", "least_change_taken_as_resolved": "7%"}, "dielectric constant κ": {"bar": "missed, with an error in a change of 37% (45% among films), against a bar of 15% and 90% for predicting no change", "least_change_taken_as_resolved": "57%"}, "Tauc gap": {"bar": "missed, with an error in a change of 23%, against a bar of 9% and 39% for predicting no change", "least_change_taken_as_resolved": "26%"}, "mean bond length": {"bar": "missed, with an error in a change of 2.7% among films, against a bar of 2% and 22% for predicting no change", "least_change_taken_as_resolved": "4%"}, "mean coordination number": {"bar": "missed, with an error in a change of 13% (15% among films), against a bar of 10% and 69% for predicting no change", "least_change_taken_as_resolved": "17%"}}}, "atoms_in_the_cell": {"Hf": 7, "O": 70, "Ta": 20, "Zr": 3}, "density_g_per_cm3": 7.937, "youngs_modulus_gpa": 124.522, "mean_coordination": 5.933, "mean_bond_length_angstrom": 2.028, "formation_energy_ev_per_atom": -3.239, "bulk_modulus_gpa": 101.84, "shear_modulus_gpa": 48.033, "failures": [], "structure_from_the_learned_potential": {"cubic_cell_side_angstrom": 10.959, "positions_angstrom": {"Hf": [[4.084, 9.815, 5.639], [1.412, 6.178, 1.908], [3.419, 4.231, 3.583], [0.487, 10.274, 6.117], [2.611, 7.809, 10.142], [10.138, 7.308, 4.262], [4.68, 6.924, 4.116]], "O": [[0.794, 7.947, 3.214], [0.73, 3.338, 10.468], [2.27, 4.253, 1.84], [7.553, 1.821, 4.642], [8.568, 8.097, 5.255], [7.372, 9.204, 0.974], [4.093, 7.411, 0.788], [8.968, 7.125, 0.163], [9.743, 3.065, 5.383], [1.747, 3.466, 4.806], [6.18, 1.809, 9.697], [10.674, 5.247, 1.364], [6.142, 6.547, 10.164], [2.289, 9.857, 10.303], [5.995, 0.012, 2.397], [3.184, 6.777, 8.309], [10.281, 10.245, 7.727], [6.077, 2.449, 1.751], [4.358, 0.413, 8.44], [8.833, 3.664, 7.96], [2.824, 6.284, 3.342], [6.148, 2.367, 6.911], [9.988, 1.653, 9.327], [3.093, 1.963, 0.108], [0.304, 5.508, 3.895], [0.468, 3.547, 7.41], [8.877, 3.732, 10.87], [10.429, 5.522, 9.311], [2.804, 3.742, 8.941], [4.956, 5.274, 2.701], [1.347, 8.017, 0.875], [7.144, 4.56, 6.171], [6.068, 7.519, 2.305], [5.148, 5.15, 7.904], [9.052, 3.209, 2.767], [7.272, 10.375, 8.881], [5.194, 3.352, 4.457], [1.543, 1.188, 6.095], [8.77, 0.442, 2.57], [9.957, 0.179, 5.072], [3.974, 0.605, 4.707], [9.588, 5.792, 5.751], [0.07, 10.508, 1.446], [8.18, 0.639, 0.135], [8.847, 6.242, 2.975], [0.993, 7.89, 8.687], [7.246, 5.488, 1.269], [1.895, 1.153, 8.79], [4.935, 10.803, 0.105], [2.086, 5.845, 10.834], [4.42, 8.518, 9.393], [2.361, 9.602, 6.824], [3.592, 7.739, 5.803], [3.13, 9.941, 1.887], [1.553, 10.444, 4.06], [8.78, 7.285, 7.919], [3.67, 2.867, 6.66], [6.386, 7.612, 7.342], [9.66, 9.627, 10.259], [8.187, 1.141, 7.417], [0.372, 1.737, 3.358], [9.277, 8.666, 2.516], [4.444, 4.498, 0.092], [3.34, 2.218, 3.052], [1.326, 5.847, 6.419], [4.025, 5.272, 5.343], [6.404, 6.657, 4.99], [0.399, 8.241, 5.83], [5.767, 10.403, 6.475], [4.626, 8.968, 3.841]], "Ta": [[2.004, 7.539, 6.944], [7.822, 6.748, 6.256], [6.347, 1.146, 0.445], [0.211, 4.577, 5.529], [9.452, 1.549, 3.903], [3.256, 0.408, 9.994], [2.082, 2.593, 7.637], [1.386, 9.472, 2.237], [6.184, 0.617, 7.912], [5.315, 5.881, 0.897], [10.116, 3.685, 9.451], [7.959, 7.44, 1.689], [2.044, 1.451, 4.208], [5.22, 7.003, 8.611], [8.988, 4.597, 1.611], [8.075, 2.88, 6.473], [5.113, 4.096, 6.374], [9.102, 10.167, 1.163], [9.133, 0.081, 8.945], [2.522, 3.873, 10.856]], "Zr": [[9.995, 7.462, 9.355], [5.077, 9.32, 1.772], [5.635, 1.609, 3.649]]}}, "structure_relaxed_by_dft": {"cubic_cell_side_angstrom": 10.942, "positions_angstrom": {"Hf": [[4.085, 9.797, 5.634], [1.411, 6.171, 1.91], [3.407, 4.223, 3.587], [0.483, 10.257, 6.109], [2.599, 7.803, 10.125], [10.129, 7.297, 4.256], [4.67, 6.916, 4.106]], "O": [[0.786, 7.93, 3.193], [0.719, 3.341, 10.462], [2.259, 4.244, 1.847], [7.552, 1.82, 4.641], [8.562, 8.094, 5.245], [7.344, 9.185, 0.98], [4.067, 7.382, 0.793], [8.953, 7.103, 0.171], [9.742, 3.04, 5.377], [1.746, 3.448, 4.812], [6.152, 1.804, 9.675], [10.666, 5.241, 1.36], [6.143, 6.551, 10.168], [2.243, 9.845, 10.284], [5.979, 0.035, 2.366], [3.198, 6.785, 8.304], [10.273, 10.197, 7.726], [6.093, 2.466, 1.766], [4.337, 0.394, 8.402], [8.82, 3.669, 7.944], [2.82, 6.283, 3.347], [6.15, 2.372, 6.906], [9.968, 1.657, 9.308], [3.097, 1.957, 0.099], [0.317, 5.503, 3.894], [0.456, 3.55, 7.406], [8.839, 3.737, 10.848], [10.42, 5.532, 9.308], [2.794, 3.752, 8.925], [4.942, 5.257, 2.704], [1.324, 8.005, 0.858], [7.138, 4.557, 6.155], [6.042, 7.502, 2.31], [5.152, 5.157, 7.904], [9.056, 3.2, 2.767], [7.252, 10.342, 8.868], [5.192, 3.351, 4.46], [1.532, 1.178, 6.089], [8.731, 0.453, 2.559], [9.942, 0.158, 5.057], [3.963, 0.61, 4.709], [9.57, 5.769, 5.743], [0.058, 10.504, 1.447], [8.164, 0.629, 0.115], [8.842, 6.23, 2.974], [0.999, 7.878, 8.659], [7.224, 5.481, 1.295], [1.887, 1.153, 8.776], [4.935, 10.78, 0.087], [2.086, 5.833, 10.814], [4.417, 8.52, 9.413], [2.363, 9.584, 6.805], [3.623, 7.726, 5.807], [3.13, 9.924, 1.867], [1.557, 10.41, 4.049], [8.767, 7.257, 7.908], [3.675, 2.861, 6.653], [6.375, 7.638, 7.32], [9.638, 9.598, 10.252], [8.178, 1.135, 7.413], [0.378, 1.718, 3.333], [9.247, 8.658, 2.526], [4.439, 4.472, 0.082], [3.344, 2.217, 3.044], [1.336, 5.832, 6.414], [4.009, 5.266, 5.339], [6.396, 6.64, 4.975], [0.41, 8.221, 5.804], [5.779, 10.406, 6.433], [4.619, 8.967, 3.83]], "Ta": [[2.008, 7.53, 6.928], [7.81, 6.74, 6.247], [6.335, 1.157, 0.452], [0.205, 4.567, 5.533], [9.461, 1.548, 3.887], [3.25, 0.394, 9.973], [2.079, 2.596, 7.626], [1.381, 9.46, 2.221], [6.172, 0.613, 7.901], [5.298, 5.861, 0.898], [10.091, 3.689, 9.436], [7.931, 7.421, 1.688], [2.056, 1.439, 4.211], [5.225, 7.01, 8.604], [8.977, 4.595, 1.615], [8.062, 2.872, 6.455], [5.109, 4.098, 6.369], [9.085, 10.152, 1.168], [9.115, 0.079, 8.928], [2.513, 3.863, 10.848]], "Zr": [[9.985, 7.469, 9.346], [5.072, 9.307, 1.756], [5.647, 1.614, 3.653]]}}, "run_times": ["melt and quench on the learned potential PET-MAD-S 1.6 (with VASP's single points, to correct its pressure), 6 runs (100 atoms): 5,011 to 5,601 s each on 4 vCPUs (AMD EPYC, Intel Xeon).", "r²SCAN+rVV10 relaxation in VASP, 6 runs (100 atoms): 462 to 1,705 s each on 16 vCPUs (AMD EPYC, Intel Xeon).", "r²SCAN response to a field in VASP, 4 runs (100 atoms): 1,477 to 3,371 s each on 16 vCPUs (AMD EPYC, Intel Xeon).", "r²SCAN+rVV10 force constants in VASP, 4 runs (100 atoms): 641 to 1,548 s each on 16 vCPUs (AMD EPYC, Intel Xeon).", "r²SCAN+rVV10 elastic constants in VASP, 6 runs (100 atoms): 552 to 1,549 s each on 16 vCPUs (AMD EPYC, Intel Xeon).", "HSE06 levels in VASP, 4 runs (100 atoms): 129 to 408 s each on 16 vCPUs (AMD EPYC).", "r²SCAN optical spectrum in VASP, 4 runs (100 atoms): 709 to 1,278 s each on 16 vCPUs (AMD EPYC, Intel Xeon)."]}